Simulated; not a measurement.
{"material": "amorphous Ge₃₁As₁₉Se₅₀", "nominal_atomic_percent": {"As": 19.0, "Ge": 31.0, "Se": 50.0}, "how_its_cells_were_made": "A learned potential (a NEP) cooled 6 melts of about 100 atoms (starting temperature 1200 K) at 0.7 K/ps, under 0.3 GPa, and another, PET-MAD, annealed them. VASP, in r²SCAN+rVV10 without spin, then relaxed each glass's atoms and volume at 0 K. The melts were cooled under a load, which was chosen to bring six trial glasses near their measured densities. So fast a quench leaves more disorder than a real glass has, and the composition may really crystallise or unmix.", "cell": "Number 3 of 6. One cell's values scatter about the glass's.", "atoms_in_the_cell": {"As": 18, "Ge": 30, "Se": 48}, "structure": {"method": "A learned potential's quench, last relaxed in r²SCAN+rVV10 by our DFT code.", "cubic_cell_side_angstrom": 13.796, "positions_angstrom": {"As": [[8.34, 2.69, 7.3], [0.68, 12.81, 3.33], [4.12, 5.89, 6.13], [4.86, 7.68, 9.61], [4.79, 12.22, 12.18], [9.74, 2.42, 4.5], [6.01, 8.61, 11.67], [9.39, 4.41, 8.77], [11.65, 3.53, 5.64], [1.99, 11.86, 1.07], [5.93, 0.65, 11.72], [2.96, 2.18, 7.72], [13.17, 10.84, 3.95], [6.27, 2.66, 8.63], [12.06, 2.56, 11.37], [9.99, 8.75, 12.66], [4.92, 0.64, 8.0], [10.05, 11.82, 10.38]], "Ge": [[8.24, 11.51, 6.72], [1.12, 8.72, 8.08], [12.57, 6.77, 3.65], [0.49, 5.16, 11.68], [1.78, 12.99, 5.7], [5.3, 9.27, 1.25], [10.04, 1.13, 8.52], [9.78, 0.57, 13.32], [2.85, 13.6, 11.61], [12.49, 2.8, 0.98], [2.44, 6.51, 8.05], [10.52, 5.41, 6.83], [8.05, 7.9, 7.54], [3.62, 3.82, 3.41], [5.48, 0.45, 5.63], [2.93, 10.92, 9.32], [7.04, 6.76, 12.9], [10.84, 11.69, 3.91], [13.14, 9.52, 1.88], [7.31, 3.17, 13.65], [4.8, 3.63, 6.89], [13.42, 11.39, 10.67], [10.09, 2.71, 2.09], [5.67, 6.93, 4.0], [12.54, 6.65, 7.59], [5.67, 10.92, 3.99], [11.73, 8.48, 9.23], [10.82, 8.96, 1.28], [11.06, 0.32, 4.63], [1.35, 2.96, 0.3]], "Se": [[5.15, 11.38, 9.95], [0.49, 5.06, 8.06], [10.17, 10.46, 5.88], [13.04, 0.93, 3.36], [11.64, 0.1, 6.9], [7.18, 7.8, 1.3], [4.83, 5.42, 2.24], [8.84, 12.37, 12.41], [12.14, 0.66, 13.52], [5.65, 2.75, 4.72], [3.98, 12.94, 4.3], [9.34, 6.44, 12.5], [6.6, 9.72, 6.96], [3.6, 5.68, 10.03], [1.59, 12.94, 9.61], [2.85, 10.23, 7.1], [9.36, 8.89, 9.25], [4.04, 8.88, 3.27], [2.04, 5.15, 13.61], [2.72, 2.1, 2.19], [0.52, 7.5, 2.23], [12.68, 10.56, 8.43], [9.01, 2.51, 12.09], [12.18, 8.39, 11.66], [12.95, 4.45, 3.81], [9.05, 0.55, 1.76], [8.32, 12.83, 8.75], [1.72, 1.62, 5.76], [11.77, 13.41, 10.32], [0.63, 2.66, 10.94], [2.25, 4.91, 5.01], [5.93, 11.5, 1.57], [4.06, 8.75, 13.08], [12.04, 4.49, 12.89], [5.92, 4.71, 12.51], [3.86, 1.84, 11.04], [13.09, 7.98, 5.67], [0.28, 10.6, 0.02], [1.51, 0.01, 13.56], [6.64, 6.32, 8.62], [5.95, 1.24, 0.22], [9.02, 6.87, 5.65], [8.16, 4.17, 1.79], [1.88, 9.16, 10.48], [7.59, 13.17, 5.07], [9.59, 10.87, 2.03], [10.49, 6.93, 2.49], [11.61, 3.46, 9.05]]}}, "density": {"method": "The volume that VASP's r²SCAN+rVV10 gave after the learned potential's quench.", "known_error": "It was about 4% under the measured density in 32 chalcogenide glasses and films.", "g_per_cm3": 4.63}, "thermal_conductivity": {"method": "Calculated by the harmonic theory of Allen and Feldman, in r²SCAN+rVV10 without spin, by our plane-wave PAW DFT code. That relaxed the cell's atoms again at its volume, to 0.003 eV/Å, and found its force constants by perturbation theory, at 300 eV and Γ. They were interpolated to 4×4×4 wavevectors, with the long-ranged forces of the Born charges. A mode's diffusivity sums its couplings to the others by the heat flux, and we gave that sum's delta function a Gaussian's standard deviation of 0.43 meV, which is four spacings of the lower half of the modes. The modes have Bose–Einstein statistics, and the structure is frozen at every temperature. Anharmonicity, the long free paths of sound waves, any electrons' heat and a film's interfaces are left out.", "known_error": "It usually reads low, and it failed its check on changes. For about 35 chalcogenide glasses and films at room temperature, it gave a median of about 0.75 of the measured value, and 0.6 to 1.15 for eight in ten. Most bulk selenides read about 0.7, as did Ge₂Sb₂Te₅, the best-measured film, while one laboratory's films and two Te-rich glasses mostly read high. It followed the changes among bulk Ge–Ga–Se glasses, but among like tellurides it did worse than assuming none. Other temperatures are unchecked, and many such glasses soften or crystallise below 600 K.", "at_300_k_w_per_m_k": 0.183, "along_x_y_and_z_at_300_k_w_per_m_k": [0.174, 0.186, 0.188], "by_temperature_w_per_m_k": {"100 K": 0.163, "150 K": 0.174, "200 K": 0.179, "250 K": 0.181, "300 K": 0.183, "400 K": 0.184, "500 K": 0.185, "600 K": 0.185}}, "dielectric_response": {"method": "Perturbation theory in r²SCAN+rVV10 by our DFT code, on one shifted k-point, with the ions' part from the harmonic modes at Γ. One soft mode can dominate that part in a cell.", "known_error": "These weren't checked against measurements, and defect levels in a quenched cell's gap can inflate them. In 99 chalcogenide cells the electronic constant was a median 6% above that of a method in VASP, and the static one 9%. In this cell, the program warned that the k-points may be too few for this response.", "electronic_dielectric_constant": 11.1, "static_dielectric_constant": 17.0, "mean_born_charges_e": {"As": 0.62, "Ge": 2.19, "Se": -1.6}}, "run_times": ["r²SCAN+rVV10 relaxation, perturbation theory with a field and Allen–Feldman sums in our DFT code (96 atoms): 867 s on 16 vCPUs (AMD EPYC)."]}